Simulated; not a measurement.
{"material": "Cr₃Si on 4H-SiC(0001)", "family": "contacts to silicon carbide", "design": {"semiconductor": "4H-SiC", "face": "(0001)", "contact": "Cr3Si"}, "name": "Cr₃Si on 4H-SiC(0001)", "semiconductor": "4H-SiC", "semiconductor_face": "(0001)", "contact": "Cr3Si", "contact_structure": "A15", "contact_space_group": "Pm-3n", "spin": "none, so any magnetic order is left out", "terminating_element": null, "segregated_element": null, "method": "Periodic cells of alternating semiconductor and contact, each with two interfaces and its own orientation of the contact, which takes the strain. The learned potential PET-MAD chose each cell's endings and arrangement. Our DFT code then relaxed all but the semiconductor's middle in r²SCAN (PAW, 480 eV). A barrier joins r²SCAN's Fermi level to the bulk's HSE06 band edges through the electrostatic potential in that middle, with spin–orbit coupling in the valence edge. It is the named face's, and the interface energy is the mean of that face's and the opposite one's. The interface energy is against the bulk semiconductor and the strained contact, whose strain energy is the learned potential's, at the chemical potentials given, which are in the middle of any range that is left free, and against the pure element for any added atoms. That with no reservoir has each cell at the potentials that favour it least, of those that the two crystals allow. A relaxation has settled once its forces are under 0.12 eV/Å and the next step promises under 0.03 eV, or once they are under 0.35 eV/Å and two steps have gained under 0.03 eV.", "check_against_measurements": {"summary": "This method failed its comparison with measurements on such contacts. Against 8 published barriers of cleanly laid or reacted contacts on bare 6H-SiC, it was 0.39 eV off (root mean square), and 0.18 eV too high on average. Seven more, on oxygen-covered 3C-SiC, were 0.71 eV too low. Over all 15, the difference between two contacts was 0.51 eV off, which is worse than the 0.41 eV of predicting none, and had the right sign in only 12 of 23 pairs that differ by 0.2 eV or more. Most compounds, and interface energies, are unchecked. The calculated gaps are 0.11 to 0.14 eV under the measured ones in Hara's thesis (Kyoto University). So these values are this method's, and aren't known to be a real contact's.", "properties": {}}, "notes": ["with one cell, the barrier is that of the arrangement found, and another search could give a different one", "on this polar face the barrier is rough, as the potential's slope in the semiconductor's middle is followed in a straight line to the face", "every interface is clean and at 0 K; the search lets the outer 3 to 4 Å of each crystal mix, which for a reactive metal can take up most or all of the contact, as that may be only 11 Å thick", "the search is short and can miss the lowest arrangement, and the barriers have no image lowering or band bending", "the k-mesh is shifted to leave out the zone's centre, so states at a band's very edge aren't sampled; a negative barrier means that the Fermi level lies in the band, and its size is rough", "VASP supplied the band edges' small steps from the k-mesh to the true extrema, and the spin–orbit shift", "the search could add or remove outer atoms, so the element that meets the contact needn't be the one that usually ends this face"], "electron_barrier_eV": 1.82, "hole_barrier_eV": 1.31, "hse06_band_gap_eV": 3.14, "interface_energy_J_per_m2": 2.72, "interface_energy_with_no_reservoir_J_per_m2": 3.07, "values_are": "means over the cells", "cells_without_a_result": 0, "barrier_standard_error_eV": 0.27, "barrier_standard_error_is": "from the 0.27 eV by which such a contact's cells usually scatter", "chemical_potentials_against_the_elements_eV": {"Si": -0.36, "C": -0.36, "Cr": -0.35}, "cells": [{"contact_face": "(111)", "contact_strains_percent": [-2.9, -2.9], "area_angstrom2": 32.8, "formula": "C33Cr27Si46", "electron_barrier_eV": 1.82, "hole_barrier_eV": 1.31, "interface_energy_J_per_m2": 2.72, "rough_electron_barrier_at_the_opposite_face_eV": 1.23, "k_mesh": [6, 6, 1], "largest_force_eV_per_angstrom": 0.146, "relaxation_settled": true, "thickest_mixed_layer_angstrom": 0.0, "contact_atoms": 37, "contact_atoms_over_3.6_angstrom_from_the_semiconductors": 21, "structure_from_the_learned_potential": {"lattice_angstrom": [[6.152, 0.0, 0.0], [-3.076, 5.327, 0.0], [-2.486, 1.316, 34.776]], "species": ["Cr", "Cr", "Cr", "Si", "Cr", "Cr", "Cr", "Si", "Cr", "Cr", "Cr", "Si", "Si", "Si", "Si", "Si", "C", "C", "C", "C", "Si", "Si", "Si", "Si", "C", "C", "C", "C", "Si", "Si", "Si", "Si", "C", "C", "C", "C", "Si", "Si", "Si", "Si", "C", "C", "C", "C", "Si", "Si", "Si", "Si", "C", "C", "C", "C", "Si", "Si", "Si", "Si", "C", "C", "C", "C", "Si", "Si", "Si", "Si", "C", "C", "C", "C", "Si", "Si", "Si", "Si", "C", "C", "C", "C", "Si", "Si", "Si", "Si", "C", "Si", "Cr", "Cr", "Cr", "Si", "Cr", "Cr", "Cr", "Si", "Cr", "Cr", "Cr", "Si", "Cr", "Cr", "Cr", "Si", "Cr", "Cr", "Cr", "Si", "Cr", "Cr", "Cr", "Si"], "cartesian_positions_angstrom": [[-0.776, 4.877, -16.499], [-0.764, 2.216, -16.499], [1.536, 3.556, -16.499], [-3.077, 5.326, -15.757], [1.522, 1.757, -15.208], [3.837, 3.128, -15.211], [3.865, 0.436, -15.209], [-0.002, 3.55, -14.584], [2.204, 4.022, -13.754], [-1.514, 5.222, -13.754], [-0.692, 1.404, -13.755], [3.076, 1.777, -13.407], [1.063, 2.43, -12.355], [-1.504, 3.19, -12.355], [0.439, 5.036, -12.356], [-0.002, 0.0, -12.054], [1.469, 2.59, -10.437], [-1.568, 2.755, -10.436], [0.094, 5.303, -10.437], [-3.078, 5.325, -10.236], [3.074, 1.774, -9.868], [-0.058, 1.801, -9.735], [-1.487, 4.473, -9.735], [1.54, 4.374, -9.735], [3.075, 1.774, -7.933], [-0.024, 1.787, -7.861], [-1.516, 4.451, -7.861], [1.536, 4.411, -7.861], [1.537, 0.902, -7.252], [3.089, 3.542, -7.252], [4.6, 0.878, -7.252], [-0.0, 3.55, -7.214], [0.0, 3.551, -5.334], [1.538, 0.894, -5.356], [3.081, 3.548, -5.356], [4.608, 0.885, -5.356], [1.54, 4.437, -4.723], [3.076, 1.775, -4.723], [-1.538, 4.442, -4.723], [-0.003, 1.774, -4.723], [1.538, 4.44, -2.836], [3.076, 1.776, -2.836], [-1.538, 4.44, -2.836], [0.0, 1.776, -2.836], [0.0, 0.0, -2.205], [-1.538, 2.664, -2.205], [3.076, 0.0, -2.205], [1.538, 2.664, -2.205], [0.0, 0.0, -0.312], [-1.538, 2.664, -0.312], [3.076, 0.0, -0.312], [1.538, 2.664, -0.312], [1.538, 4.44, 0.312], [3.076, 1.776, 0.312], [-1.538, 4.44, 0.312], [0.0, 1.776, 0.312], [1.538, 4.44, 2.199], [3.076, 1.776, 2.199], [-1.538, 4.44, 2.199], [0.0, 1.776, 2.199], [0.0, 3.552, 2.83], [1.538, 0.888, 2.83], [3.076, 3.552, 2.83], [4.614, 0.888, 2.83], [0.002, 3.552, 4.725], [1.543, 0.884, 4.73], [3.074, 3.549, 4.732], [4.612, 0.898, 4.717], [1.539, 4.456, 5.341], [3.078, 1.772, 5.367], [-1.537, 4.435, 5.356], [0.003, 1.769, 5.341], [1.536, 4.485, 7.212], [-1.549, 4.414, 7.244], [0.002, 1.76, 7.223], [3.078, 1.764, 7.291], [1.533, 2.713, 7.784], [4.63, 2.644, 7.892], [-0.023, 5.293, 7.936], [3.086, 5.31, 7.949], [-1.368, 2.595, 9.784], [0.644, 3.111, 9.918], [-1.013, 4.943, 10.272], [3.045, 3.628, 10.391], [-0.251, 0.8, 10.432], [3.623, 1.314, 11.005], [1.325, 1.714, 11.728], [1.402, 4.419, 11.738], [-0.944, 3.13, 11.752], [-2.479, 4.868, 12.411], [2.921, 2.628, 13.028], [2.895, -0.011, 13.033], [5.17, 1.321, 13.037], [0.598, 3.088, 13.69], [1.357, 0.87, 14.353], [2.129, 4.869, 14.353], [-1.723, 3.534, 14.358], [3.662, 1.313, 15.01], [2.12, 3.093, 15.662], [-0.176, 4.413, 15.662], [-0.175, 1.767, 15.664], [-2.486, 4.868, 16.314], [4.429, 2.63, 16.983], [2.143, 1.319, 16.983], [4.421, -0.007, 16.982], [0.589, 3.091, 17.633]]}, "structure_relaxed_in_r2scan": {"lattice_angstrom": [[6.152, 0.0, 0.0], [-3.076, 5.327, 0.0], [-2.448, 1.302, 34.829]], "species": ["Cr", "Cr", "Cr", "Si", "Cr", "Cr", "Cr", "Si", "Cr", "Cr", "Cr", "Si", "Si", "Si", "Si", "Si", "C", "C", "C", "C", "Si", "Si", "Si", "Si", "C", "C", "C", "C", "Si", "Si", "Si", "Si", "C", "C", "C", "C", "Si", "Si", "Si", "Si", "C", "C", "C", "C", "Si", "Si", "Si", "Si", "C", "C", "C", "C", "Si", "Si", "Si", "Si", "C", "C", "C", "C", "Si", "Si", "Si", "Si", "C", "C", "C", "C", "Si", "Si", "Si", "Si", "C", "C", "C", "C", "Si", "Si", "Si", "Si", "C", "Si", "Cr", "Cr", "Cr", "Si", "Cr", "Cr", "Cr", "Si", "Cr", "Cr", "Cr", "Si", "Cr", "Cr", "Cr", "Si", "Cr", "Cr", "Cr", "Si", "Cr", "Cr", "Cr", "Si"], "cartesian_positions_angstrom": [[-0.777, 4.876, -16.485], [-0.755, 2.211, -16.484], [1.538, 3.562, -16.487], [-3.074, 5.327, -15.731], [1.521, 1.755, -15.204], [3.836, 3.134, -15.204], [3.874, 0.435, -15.204], [0.001, 3.548, -14.549], [2.225, 3.998, -13.729], [-1.499, 5.254, -13.733], [-0.726, 1.4, -13.728], [3.076, 1.775, -13.424], [1.075, 2.394, -12.358], [-1.54, 3.2, -12.358], [0.466, 5.061, -12.359], [0.002, -0.001, -12.054], [1.471, 2.589, -10.436], [-1.568, 2.759, -10.436], [0.099, 5.306, -10.437], [-3.075, 5.327, -10.244], [3.076, 1.776, -9.856], [-0.057, 1.8, -9.735], [-1.487, 4.476, -9.735], [1.546, 4.378, -9.736], [3.076, 1.776, -7.926], [-0.025, 1.789, -7.858], [-1.514, 4.455, -7.858], [1.54, 4.411, -7.859], [1.538, 0.904, -7.251], [3.09, 3.544, -7.251], [4.6, 0.879, -7.252], [0.0, 3.552, -7.213], [0.0, 3.551, -5.333], [1.538, 0.895, -5.355], [3.082, 3.548, -5.354], [4.608, 0.884, -5.356], [1.541, 4.438, -4.722], [3.076, 1.776, -4.722], [-1.537, 4.443, -4.722], [-0.003, 1.774, -4.722], [1.538, 4.44, -2.836], [3.076, 1.776, -2.836], [-1.538, 4.44, -2.836], [0.0, 1.776, -2.836], [0.0, 0.0, -2.205], [-1.538, 2.664, -2.205], [3.076, 0.0, -2.205], [1.538, 2.664, -2.205], [0.0, 0.0, -0.312], [-1.538, 2.664, -0.312], [3.076, 0.0, -0.312], [1.538, 2.664, -0.312], [1.538, 4.44, 0.312], [3.076, 1.776, 0.312], [-1.538, 4.44, 0.312], [0.0, 1.776, 0.312], [1.538, 4.44, 2.199], [3.076, 1.776, 2.199], [-1.538, 4.44, 2.199], [0.0, 1.776, 2.199], [0.0, 3.552, 2.83], [1.538, 0.888, 2.83], [3.076, 3.552, 2.83], [4.614, 0.888, 2.83], [-0.004, 3.552, 4.72], [1.537, 0.882, 4.726], [3.062, 3.549, 4.727], [4.603, 0.898, 4.714], [1.528, 4.46, 5.345], [3.069, 1.772, 5.368], [-1.547, 4.431, 5.352], [-0.006, 1.769, 5.332], [1.522, 4.485, 7.219], [-1.559, 4.409, 7.227], [-0.009, 1.759, 7.205], [3.066, 1.767, 7.302], [1.513, 2.707, 7.775], [4.628, 2.65, 7.874], [-0.042, 5.296, 7.952], [3.084, 5.312, 7.945], [-1.31, 2.674, 9.776], [0.683, 3.073, 9.924], [-0.924, 4.986, 10.339], [3.098, 3.652, 10.418], [-0.211, 0.743, 10.458], [3.686, 1.324, 11.058], [1.378, 1.695, 11.737], [1.438, 4.394, 11.752], [-0.892, 3.116, 11.767], [-2.434, 4.852, 12.442], [2.949, 2.616, 13.078], [2.95, -0.032, 13.071], [5.221, 1.315, 13.087], [0.637, 3.07, 13.716], [1.399, 0.86, 14.389], [2.174, 4.848, 14.389], [-1.675, 3.52, 14.393], [3.708, 1.296, 15.058], [2.16, 3.073, 15.718], [-0.131, 4.401, 15.724], [-0.135, 1.756, 15.715], [-2.447, 4.853, 16.37], [4.475, 2.617, 17.041], [2.185, 1.308, 17.042], [4.462, -0.023, 17.042], [0.631, 3.076, 17.704]]}}], "notes_on_the_results": {"notes": ["the search could add or remove atoms at the chemical potentials given, as if from a reservoir, and the interface energy includes what that gained; had the two crystals been their only source, with pure elements left over, the same cells would give 3.07 J/m², or less if those elements reacted in turn"]}, "run_times": ["structure search with the learned potential PET-MAD (106 atoms): 563 s on 16 vCPUs (AMD EPYC).", "r²SCAN relaxation in our DFT code (106 atoms): 165 s on 16 vCPUs (AMD EPYC).", "r²SCAN single point in our DFT code (106 atoms): 370 s on 16 vCPUs (AMD EPYC)."]}